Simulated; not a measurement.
{"title": "A matched pair for the selective deposition of HfO₂: Hf(NMe₂)₄, with BuPO₃H₂ as the inhibitor, on H-terminated Si and on HfO₂", "precursor": "Hf(NMe₂)₄ [tetrakis(dimethylamido)hafnium]", "inhibitor": "BuPO₃H₂ [butylphosphonic acid]", "co-reactant": "H₂O [water]", "series": ["Selective deposition: Hf(NMe₂)₄ [tetrakis(dimethylamido)hafnium], after BuPO₃H₂ [butylphosphonic acid], on two surfaces. The first is each member in turn, and the second is amorphous HfO₂ with 6.7 OH per nm²", "Selective deposition: Hf(NMe₂)₄ [tetrakis(dimethylamido)hafnium], after each inhibitor, on two surfaces. The first is Si(100)-(2×1), with one H on each dimer atom, and the second is amorphous HfO₂ with 6.7 OH per nm²"], "method": "Plane-wave PAW DFT, on periodic slabs. Learned potentials quenched any glass and proposed the poses and paths, and r²SCAN+rVV10 refined the lowest, so it gives the structures, bond lengths and charges. The other functionals' energies are single points on those structures, with hybrids only where the slab has a gap. A lower pose or path may exist, and only a few sorts of first reaction were searched. On a layer those were up to three sorts at what is left of the surface, and one attack on the inhibitor.", "known_errors": "Such calculations failed our test of whether they predict a measured selectivity. A kinetic rule, which we fixed beforehand, turned their energies into a call of growth on one surface, on the other, or with no selectivity. It was right for 22 of 50 published cases (44%), where always saying “no selectivity” is right for 25. Of the 25 selective cases it got 6 and had 3 backwards, and it called 9 of the other 25 selective. Where all the functionals agreed it was right for 19 of 38. On 24 further cases it got 11, as does that same guess. This tests the slabs, the energies and that rule together, and says nothing of any one energy's accuracy. The simpler comparisons of rates that are given here weren't tested themselves, and neither they nor the methods' agreement should be read as a forecast of whether or where a film grows. Each surface is one small, ideal patch, which is taken to stay as it is. A rate is that of the most reactive site that was found, however scarce, so a face with few such sites can seem as reactive as one with many. Steps, grain boundaries, dirt, later reactions, the precursor's decomposition in the gas and the growth of nuclei are left out, so a ratio of first steps' rates isn't a film's selectivity. This method's transition states missed our check against measurements: r²SCAN+rVV10 put 18 of 19, mostly of small molecules on silicon and metals, lower against the gas than experiments do, and was off by 0.38 eV on average (76% of their mean size, or 3.7 decades in a rate at 250 °C), and rev-vdW-DF2 by 0.30 eV (59%). A second check judged r²SCAN+rVV10's mean errors by pass marks that we fixed beforehand. Its measurements are mostly of small molecules, and its desorptions mostly of weakly bound ones, near 200 K. The 55 free-energy barriers to desorption from metals were 22% off, mostly too high, which passes, but is no better than guessing one value for all (rev-vdW-DF2 was 30% off, mostly too low, and misses). Without Au and Ag r²SCAN+rVV10's error is 32%, which would miss. The 31 on bare oxides and graphite were 18% off, which passes (rev-vdW-DF2 was 29% off, and misses). The 20 prefactors of desorption were 1.5 decades off, mostly too high, which only just passes, but is no better than guessing one value for all. The 16 free-energy barriers to a first reaction on metals were 26% off, mostly too low, which misses (rev-vdW-DF2 was 26% off, mostly too low, and misses). The 14 free-energy barriers to a layer's decomposition on metals were 51% off, mostly too high, which misses, and is no better than guessing one value for all (rev-vdW-DF2 was 50% off, and misses). The worst was four times too high, in a perfect layer that left its fragments no free site, and 3 more layers gave no value. The 10 chances that a precursor reacts at a collision were 4.2 decades off, too high in 8, which misses, and is no better than guessing one value for all (rev-vdW-DF2 was 4.0 decades off, too high in 8, and misses). About half of those references are our estimates from the dose that saturates a face, whereas the calculation is for its best site. The 12 chances that H₂ or CH₄ reacts at a collision with a metal were 1.6 decades off, too high in 12, which passes (rev-vdW-DF2 was 1.0 decades off, too high in 10, and passes). The 43 full layers' densities were 27% off, which misses. On metals the outcome was right for 42 of 43 molecules that react on heating, and 18 of 27 that leave whole, which misses. Another 5 of its slowest cases hadn't ended. No rate was checked for a precursor of Mo, Ru or Hf, on a native oxide, or for any precursor on a layer. Our H-terminated Si(100) is taken to keep all its H, but a dimer's loss of H₂ costs only 2.2 eV on average in r²SCAN+rVV10. So a hot face has some bare dimers, whose reactions are left out, and can outweigh those that are given.", "definitions": "Energies are electronic ones, in eV, with no zero-point term. A binding energy, a top and a reaction energy count from the surface and the molecule apart, and are negative where they lie lower. A reaction's top is its highest saddle, or what stands in for one, and its products may lie higher still. Its barrier is that top above the whole molecule's bound state, as it's given. No barrier was searched between that state and the gas or a path's start, so the desorption barrier is taken as the binding's size. A reaction's values are those of the site where its path was followed, and its product may lie lower at another. A table of the fastest reaction's rates takes each method's own fastest at each temperature. But on a layer each reaction's way in from the gas was followed too, and gives the top where it's the harder step. A layer's loss counts from the intact layer, with any co-reactant apart. It's that of one of the better-held molecules, so a weaker one may go sooner, and the last ones later. A method that has no value for it is given r²SCAN+rVV10's in the fates. Those and the uptakes are a freshly dosed layer's, before any co-reactant. A star marks what is bound to the surface, and ·H a molecule or ligand that has taken up a hydrogen.", "rates": {"about": "Rates are by transition-state theory, from each named method's energies on r²SCAN+rVV10's structures, with a value for each temperature. The spread is the range of the methods' logarithms. rev-vdW-DF2 and optB88-vdW are close kin, so their agreement shows little. Gases are ideal, with their translation, rigid rotation, symmetry number and spin. Calculated vibrations are r²SCAN+rVV10's harmonic ones, of the whole molecule and of the surface's light atoms that it engages. A small imaginary one counts as real, and any under 50 cm⁻¹ is raised to that. Estimated vibrations come from a rule of ours, which turns a gas's rigid motions into soft vibrations and is fitted to calculated ones, so their prefactors are only typical ones. On 919 calculated states, most of them outside that fit, it misses the free energy's thermal part by 12% on average (about 13-fold in a rate at 280 °C), and by far more with bulky ligands, so it's shifted to match a like calculated state where there is one. For a bulky precursor that is bonded or reacting on an insulator's layer, that shift instead comes from fits of ours to how tightly its structure is held, made on about 4,000 calculated states. With each face left out in turn, they miss those states' thermal part by 5% on average (about threefold in a rate at 250 °C). They're less sure in the most crowded states, and at a top that is no saddle. Every site is taken to cover 0.2 nm², to match the calculated one, to ignore its neighbours and to trap each molecule that strikes it while it's empty. Desorption follows from that by detailed balance. “At once” marks a constant over kT/h, about 10¹³ s⁻¹, where this theory fails and no spread is given. A reaction's rate is how fast an unreacted site is converted for good, if that were its only reaction. A product can fall back until its by-product leaves, or until a further step uses it up, which is assumed to take a second. Only the time that a site spends unreacted is counted, so a rate can exceed that step's. A reaction with no barrier, whose product lies below the bound molecule, is taken straight from the gas, with no wait as that molecule, so its rate is an upper limit. A layer's group that leaves as a molecule counts as lost only once it's in the gas. The rate includes the wait for a molecule, so it can't exceed the collisions, and methods that all reach that limit may still differ on the barrier. Tunnelling, other conformers and a weakly bound molecule's free gliding are left out, so the spread isn't the whole error. These are single steps on an ideal face, and not rates of growth.", "celsius": [150, 250, 350], "pressures_Pa": {"precursor": 10, "inhibitor": 100, "co-reactant": 100}}, "surfaces": {"H-terminated Si": {"is": "Si(100)-(2×1), with one H on each dimer atom", "note": "This is the flat monohydride, whereas a wafer that was last cleaned in HF is rougher and richer in H.", "slab's_band_edges_from_the_vacuum_eV": {"r²SCAN+rVV10": {"highest_filled": -5.24, "lowest_empty": -3.56}, "HSE06-D3(BJ)": {"highest_filled": -5.49, "lowest_empty": -3.37}}}, "HfO₂": {"is": "amorphous HfO₂ with 6.7 OH per nm²", "note": "This is one patch of 1.2 nm² of one glass, whose sites differ from each other and from other patches'.", "slab's_band_edges_from_the_vacuum_eV": {"r²SCAN+rVV10": {"highest_filled": -5.69, "lowest_empty": -1.4}, "HSE06-D3(BJ)": {"highest_filled": -6.39, "lowest_empty": -1.07}}}}, "precursor_on_the_clean_surfaces": {"HfO₂": {"cell": "1.19 nm², 105 atoms before the gas, 1×1 k-points and 540 eV", "doubts": ["Some of these results are doubtful; see the notes after them."], "whole_molecule": {"held_by": "1 bond between its Hf and the face's O, 1 bond between its N and the face's Hf and 1 hydrogen bond between its N and the face's H", "shortest_distances_Å": {"its Hf to the face's O": 2.13, "its N to the face's Hf": 2.33, "its N to the face's H": 1.88}, "its_most_stretched_bond": "Hf–N, by 11%", "bader_charge_of_the_bound_molecule_e": 0.07, "binding_energy_eV": {"r²SCAN+rVV10": -2.19, "rev-vdW-DF2": -1.83, "optB88-vdW": -2.14, "HSE06-D3(BJ)": -2.18, "ωB97M-V": -2.24, "spread": "0.41 eV (19%)"}, "vibrations": "calculated", "desorption": {"log10_rate_constant_per_second": {"r²SCAN+rVV10": [-2.5, 2.2, 5.5], "rev-vdW-DF2": [1.7, 5.7, 8.3], "optB88-vdW": [-1.9, 2.7, 5.9], "HSE06-D3(BJ)": [-2.4, 2.3, 5.5], "ωB97M-V": [-3.2, 1.7, 5.0], "spread": [4.9, 4.0, 3.3]}}}, "fastest_reaction_by_r²SCAN+rVV10_at_250_C": {"equation": "O–H* + Hf(NMe₂)₄ → O–Hf(NMe₂)₃* + HNMe₂", "doubts": ["Some of these results are doubtful; see the notes after them."], "sort": "exchange of its NMe₂ with the face's O–H", "lengths_at_its_top_Å": {"O–H, parting": 1.1, "H–N, forming": 1.5, "Hf–O, forming": 2.56}, "desorption_barrier_of_the_by_product_eV": {"r²SCAN+rVV10": 1.08, "rev-vdW-DF2": 0.94, "optB88-vdW": 1.08, "HSE06-D3(BJ)": 0.92, "ωB97M-V": 1.17, "spread": "0.25 eV (23%)"}, "vibrations": "calculated and estimated", "notes_on_the_results": {"doubts": ["Another proposed path, which might be lower, came to nothing in DFT."]}}, "other_reactions": [{"equation": "Hf(NMe₂)₄ → HfC₈H₂₄N₄(H)*, with what it took from the face in brackets", "no_result": "DFT followed it, but its top, its product or its rate was unsound, so its values are left out. As calculated it wasn't clearly faster than those that are given, though it might be."}, {"equation": "Hf(NMe₂)₄ → Hf(NMe₂)₃* + NMe₂*", "no_result": "DFT followed it, but its top, its product or its rate was unsound, so its values are left out. As calculated it wasn't clearly faster than those that are given, though it might be."}], "notes_on_the_results": {"doubts": ["The face has rearranged under the bound molecule, in that 1 of its Hf–O bonds parted. The binding includes that, and no barrier to it was searched for."]}}, "H-terminated Si": "It isn't given here."}, "inhibitor_on_the_clean_surfaces": {"H-terminated Si": {"cell": "1.18 nm², 80 atoms before the gas, 2×2 k-points and 540 eV", "whole_molecule": {"held_by": "2 dihydrogen bonds between its H and the face's H", "shortest_distances_Å": {"its H to the face's H": 1.7}, "binding_energy_eV": {"r²SCAN+rVV10": -0.67, "rev-vdW-DF2": -0.65, "optB88-vdW": -0.83, "HSE06-D3(BJ)": -0.8, "ωB97M-V": -0.8, "spread": "0.18 eV (27%)"}, "vibrations": "calculated", "desorption": {"log10_rate_constant_per_second": {"r²SCAN+rVV10": [11.8, "at once", "at once"], "rev-vdW-DF2": [12.0, "at once", "at once"], "optB88-vdW": [9.8, 11.5, 12.6], "HSE06-D3(BJ)": [10.2, 11.8, 12.9], "ωB97M-V": [10.2, 11.8, 12.9], "spread": [2.2, null, null]}}}, "fastest_reaction_by_r²SCAN+rVV10_at_250_C": {"equation": "Si–H* + BuPO₃H₂ → Si–O₂P(OH)Bu* + H₂", "sort": "coupling of its O–H with the face's Si–H, which frees H₂", "lengths_at_its_top_Å": {"Si–H, parting": 1.73, "O–H, parting": 1.16, "H–H, forming": 1.07, "O–Si, forming": 1.77}, "the_same_with_the_product_settled_to_a_lower_form_which_the_rates_do_not_use_eV": {"r²SCAN+rVV10": -1.17, "rev-vdW-DF2": -1.15, "optB88-vdW": -1.36, "HSE06-D3(BJ)": -1.19, "ωB97M-V": -1.26, "spread": "0.21 eV (18%)"}, "vibrations": "calculated", "log10_prefactor_per_second_at_250_C": 11.7}, "other_reactions": [{"equation": "BuPO₃H₂ → O₂P(OH)Bu* + H*, by O–H scission, opening one of the face's Si–Si bonds", "doubts": ["Some of these results are doubtful; see the notes after them."], "notes_on_the_results": {"doubts": ["Another proposed path, which might be lower, came to nothing in DFT."]}}]}, "HfO₂": {"cell": "1.19 nm², 105 atoms before the gas, 1×1 k-points and 540 eV", "whole_molecule": {"held_by": "1 bond between its O and the face's Hf and 2 hydrogen bonds between its H and the face's O", "shortest_distances_Å": {"its O to the face's Hf": 2.17, "its H to the face's O": 1.44}, "its_most_stretched_bond": "O–H, by 10%", "bader_charge_of_the_bound_molecule_e": -0.06, "binding_energy_eV": {"r²SCAN+rVV10": -2.2, "rev-vdW-DF2": -1.91, "optB88-vdW": -2.15, "HSE06-D3(BJ)": -2.32, "ωB97M-V": -2.15, "spread": "0.41 eV (19%)"}, "vibrations": "calculated", "desorption": {"log10_prefactor_per_second_at_250_C": 20.8, "log10_rate_constant_per_second": {"r²SCAN+rVV10": [-5.4, -0.3, 3.0], "rev-vdW-DF2": [-1.9, 2.5, 5.4], "optB88-vdW": [-4.8, 0.1, 3.4], "HSE06-D3(BJ)": [-6.8, -1.5, 2.1], "ωB97M-V": [-4.7, 0.2, 3.5], "spread": [4.9, 4.0, 3.3]}}}, "fastest_reaction_by_r²SCAN+rVV10_at_250_C": {"equation": "OH* + BuPO₃H₂ → O₂P(OH)Bu* + H₂O", "doubts": ["Some of these results are doubtful; see the notes after them."], "sort": "condensation of its O–H with the face's O–H group", "lengths_at_its_top_Å": {"O–H, parting": 1.61, "H–O, forming": 0.99, "Hf–O, forming": 2.83}, "vibrations": "calculated and estimated", "log10_prefactor_per_second_at_250_C": 12.7, "notes_on_the_results": {"doubts": ["Another proposed path, which might be lower, came to nothing in DFT.", "One of its bonds parts where no saddle was located, so its saddle is that of another stage."]}}, "other_reactions": [{"equation": "BuPO₃H₂ → PC₄H₁₀O₃* + H*", "notes_on_the_results": {"doubts": ["No barrier was found."]}}, {"equation": "BuPO₃H₂ → O₂P(OH)Bu* + H*, by O–H scission", "doubts": ["Some of these results are doubtful; see the notes after them."], "notes_on_the_results": {"doubts": ["At 250 °C its product mostly falls back.", "Another proposed path, which might be lower, came to nothing in DFT."]}}]}}, "inhibitor_layers": {"H-terminated Si": {"form": "a layer of PC₄H₁₀O₃ from BuPO₃H₂, held by O–Si bonds, in place of some of the face's H (BuPO₃H₂ + H* → PC₄H₁₀O₃* + H₂)", "molecules_in_the_cell": 6, "molecules_per_nm2": 5.1, "height_Å": 8.5, "bonds_to_the_face": {"O–Si": {"for_each_molecule": 1.0, "mean_Å": 1.68}}, "share_of_the_face_hidden_from_above": 1.0, "widest_opening_from_above_Å": 0.1, "widest_opening_with_one_missing_Å": 1.3, "energy_of_adding_the_first_eV": {"r²SCAN+rVV10": -1.17, "rev-vdW-DF2": -1.15, "optB88-vdW": -1.36, "HSE06-D3(BJ)": -1.19, "ωB97M-V": -1.27, "spread": "0.21 eV (18%)"}, "loss_by_H₂O": {"equation": "C₄H₁₀O₃P* + H₂O → BuPO₃H₂ + OH*", "reaction_energy_with_the_by_product_in_the_gas_eV": {"r²SCAN+rVV10": 0.75, "rev-vdW-DF2": 0.55, "optB88-vdW": 0.78, "HSE06-D3(BJ)": 0.78, "ωB97M-V": 0.83, "spread": "0.28 eV (37%)"}, "vibrations": "calculated"}, "notes_on_the_results": {"doubts": ["By r²SCAN+rVV10 this form wouldn't be taken up in 100 s at 100 Pa and then stay for a second, between 100 and 300 °C, so the layer may not form."]}}, "HfO₂": {"form": "a layer of PC₄H₁₀O₃ from BuPO₃H₂, held by O–Hf bonds, in place of some of the face's OH (BuPO₃H₂ + OH* → PC₄H₁₀O₃* + H₂O)", "doubts": ["Some of these results are doubtful; see the notes after them."], "molecules_in_the_cell": 4, "molecules_per_nm2": 3.3, "height_Å": 5.4, "bonds_to_the_face": {"O–Hf": {"for_each_molecule": 2.0, "mean_Å": 2.19}}, "hydrogen_bonds": {"the face's O–H to its O": {"for_each_molecule": 0.5, "mean_Å": 2.08}, "its O–H to the face's O": {"for_each_molecule": 0.5, "mean_Å": 1.73}}, "share_of_the_face_hidden_from_above": 0.93, "widest_opening_from_above_Å": 1.6, "widest_opening_with_one_missing_Å": 3.3, "face's_protons_left_in_the_cell": {"O–H": 4}, "energy_of_adding_the_first_eV": {"r²SCAN+rVV10": -2.15, "rev-vdW-DF2": -1.81, "optB88-vdW": -2.03, "HSE06-D3(BJ)": -2.25, "ωB97M-V": -2.28, "spread": "0.47 eV (22%)"}, "loss_by_heat": {"equation": "C₄H₁₀O₃P* + H* → BuPO₃H₂", "doubts": ["Some of these results are doubtful; see the notes after them."], "note": "In r²SCAN+rVV10 its top is crossed far faster than this, and the rate is set by the escape of what leaves.", "reaction_energy_with_the_by_product_in_the_gas_eV": {"r²SCAN+rVV10": 4.0, "rev-vdW-DF2": 3.52, "optB88-vdW": 3.91, "HSE06-D3(BJ)": 4.0, "ωB97M-V": 4.18, "spread": "0.66 eV (16%)"}, "vibrations": "calculated and estimated", "notes_on_the_results": {"doubts": ["Its top has no imaginary vibration among the atoms that were moved, so it's very flat, or needs more of the face to move.", "The layer is crowded, in that its weakest molecule gains up to 0.8 eV less than a lone one in r²SCAN+rVV10. Any one molecule's loss can relieve that, so a fast loss may only thin the layer."]}}, "loss_by_H₂O": {"equation": "C₄H₁₀O₃P* + H₂O → BuPO₃H₂ + OH*", "doubts": ["Some of these results are doubtful; see the notes after them."], "note": "In r²SCAN+rVV10 its top is crossed far faster than this, and the rate is set by the escape of what leaves.", "reaction_energy_with_the_by_product_adsorbed_eV": {"rev-vdW-DF2": 0.0, "optB88-vdW": -0.08, "HSE06-D3(BJ)": 0.04, "ωB97M-V": -0.06}, "reaction_energy_with_the_by_product_in_the_gas_eV": {"r²SCAN+rVV10": 2.16, "rev-vdW-DF2": 1.96, "optB88-vdW": 2.25, "HSE06-D3(BJ)": 2.34, "ωB97M-V": 2.32, "spread": "0.38 eV (18%)"}, "vibrations": "calculated", "notes_on_the_results": {"doubts": ["Its saddle is very loose, or another motion's.", "This is of H₂O's binding. The face has rearranged under the bound molecule, in that 1 of its Hf–O bonds parted. The binding includes that, and no barrier to it was searched for.", "The layer is crowded, in that its weakest molecule gains up to 0.8 eV less than a lone one in r²SCAN+rVV10. Any one molecule's loss can relieve that, so a fast loss may only thin the layer."]}}, "notes_on_the_results": {"doubts": ["A proton moved as the first molecule relaxed, so that its energy is that of PC₄H₉O₃, and not quite its equation's.", "Its first molecule's energy is -2.15 eV in r²SCAN+rVV10, where the separate calculation of its reactions on the clean face gave -1.65, at another site or in another pose or cell."]}}}, "precursor_on_a_full_layer": {"H-terminated Si": {"note": "These take the layer as given, though r²SCAN+rVV10 doesn't show it to stay at 150 or 250 or 350 °C.", "cell": "1.18 nm², with 182 atoms in the slab and its layer, 2×2 k-points and a cutoff of 540 eV", "whole_molecule": {"held_by": "no bond or hydrogen bond, going by distances", "shortest_distances_Å": {"its Hf to an inhibitor's H": 3.11}, "height_of_its_Hf_above_the_undisturbed_layer's_highest_heavy_atom_Å": 2.7, "binding_energy_eV": {"r²SCAN+rVV10": -0.74, "rev-vdW-DF2": -0.61, "optB88-vdW": -0.98, "HSE06-D3(BJ)": -0.67, "spread": "0.37 eV (50%)"}, "vibrations": "estimated", "desorption": {"log10_prefactor_per_second_at_250_C": 19.1, "log10_rate_constant_per_second": {"r²SCAN+rVV10": [10.3, 12.0, "at once"], "rev-vdW-DF2": [11.8, "at once", "at once"], "optB88-vdW": [7.4, 9.6, 11.1], "HSE06-D3(BJ)": [11.2, 12.7, "at once"], "spread": [4.4, null, null]}}}}, "HfO₂": {"cell": "1.19 nm², with 169 atoms in the slab and its layer, 1×1 k-points and a cutoff of 540 eV", "not_searched": ["The clean face's reaction Hf(NMe₂)₄ → Hf(NMe₂)₃* + NMe₂* wasn't searched here."], "whole_molecule": {"held_by": "no bond or hydrogen bond, going by distances", "shortest_distances_Å": {"its Hf to an inhibitor's H": 3.25}, "height_of_its_Hf_above_the_undisturbed_layer's_highest_heavy_atom_Å": 2.3, "bader_charge_of_the_bound_molecule_e": 0.03, "binding_energy_eV": {"r²SCAN+rVV10": -0.78, "rev-vdW-DF2": -0.69, "optB88-vdW": -1.05, "HSE06-D3(BJ)": -0.8, "ωB97M-V": -0.87, "spread": "0.36 eV (46%)"}, "vibrations": "estimated", "desorption": {"log10_prefactor_per_second_at_250_C": 19.1, "log10_rate_constant_per_second": {"r²SCAN+rVV10": [11.1, 12.6, "at once"], "rev-vdW-DF2": [12.2, "at once", "at once"], "optB88-vdW": [7.9, 10.1, 11.5], "HSE06-D3(BJ)": [10.9, 12.5, "at once"], "ωB97M-V": [10.0, 11.8, 12.9], "spread": [4.3, null, null]}}}, "other_reactions": [{"equation": "Hf(NMe₂)₄ → HfC₈H₂₄N₄(H)*, with what it took from the face in brackets", "doubts": ["Some of these results are doubtful; see the notes after them."], "r²SCAN+rVV10": {"reaction_energy_eV": 0.15}, "notes_on_the_results": {"doubts": ["At 250 °C its product mostly falls back.", "Its saddle wasn't followed down to the reactants and the products.", "Its product has a HfC₈H₂₅N₄ with no bond to the face or the layer. Whether that would stay wasn't calculated."]}}]}}, "precursor_on_a_layer_with_one_molecule_missing": {"H-terminated Si": {"note": "These take the layer as given, though r²SCAN+rVV10 doesn't show it to stay at 150 or 250 or 350 °C.", "cell": "1.18 nm², with 165 atoms in the slab and its layer, 2×2 k-points and a cutoff of 540 eV", "whole_molecule": {"held_by": "no bond or hydrogen bond, going by distances", "shortest_distances_Å": {"its Hf to an inhibitor's H": 3.15}, "height_of_its_Hf_above_the_undisturbed_layer's_highest_heavy_atom_Å": 2.0, "binding_energy_eV": {"r²SCAN+rVV10": -0.68, "rev-vdW-DF2": -0.61, "optB88-vdW": -0.97, "HSE06-D3(BJ)": -0.7, "spread": "0.36 eV (53%)"}, "vibrations": "estimated", "desorption": {"log10_rate_constant_per_second": {"r²SCAN+rVV10": [12.4, "at once", "at once"], "rev-vdW-DF2": ["at once", "at once", "at once"], "optB88-vdW": [8.8, 10.8, 12.1], "HSE06-D3(BJ)": [12.1, "at once", "at once"]}}}, "fastest_reaction_by_r²SCAN+rVV10_at_250_C": {"equation": "[C₄H₉O₃P]H* + Hf(NMe₂)₄ → [C₄H₉O₃P]Hf(NMe₂)₃* + HNMe₂, where the inhibitor's group is in square brackets", "sort": "an attack at the inhibitor's own O–H", "lengths_at_its_top_Å": {"O–H, parting": 1.18, "H–N, forming": 1.38, "Hf–O, forming": 3.56}, "reaction_energy_with_the_by_product_in_the_gas_eV": {"r²SCAN+rVV10": -0.65, "rev-vdW-DF2": -0.31, "optB88-vdW": -0.76, "HSE06-D3(BJ)": -0.54, "spread": "0.45 eV (69%)"}, "vibrations": "calculated and estimated", "log10_prefactor_per_second_at_250_C": 9.2}}, "HfO₂": {"cell": "1.19 nm², with 153 atoms in the slab and its layer, 1×1 k-points and a cutoff of 540 eV", "not_searched": ["The clean face's reaction Hf(NMe₂)₄ → Hf(NMe₂)₃* + NMe₂* wasn't searched here."], "whole_molecule": {"held_by": "hydrogen bonding of its N to an inhibitor's H", "shortest_distances_Å": {"its N to an inhibitor's H": 1.78}, "height_of_its_Hf_above_the_undisturbed_layer's_highest_heavy_atom_Å": -0.7, "bader_charge_of_the_bound_molecule_e": 0.08, "binding_energy_eV": {"r²SCAN+rVV10": -1.02, "rev-vdW-DF2": -0.86, "optB88-vdW": -1.27, "HSE06-D3(BJ)": -1.09, "ωB97M-V": -1.07, "spread": "0.41 eV (40%)"}, "vibrations": "estimated", "desorption": {"log10_prefactor_per_second_at_250_C": 19.1, "log10_rate_constant_per_second": {"r²SCAN+rVV10": [6.9, 9.3, 10.8], "rev-vdW-DF2": [8.8, 10.8, 12.1], "optB88-vdW": [3.9, 6.9, 8.8], "HSE06-D3(BJ)": [6.1, 8.6, 10.3], "ωB97M-V": [6.3, 8.8, 10.4], "spread": [4.9, 3.9, 3.3]}}}, "fastest_reaction_by_r²SCAN+rVV10_at_250_C": {"equation": "O–H* + Hf(NMe₂)₄ → O–Hf(NMe₂)₃* + HNMe₂, where the product has changes beyond this equation (1 more N–H bond formed with the surface's H)", "doubts": ["Some of these results are doubtful; see the notes after them."], "sort": "exchange of its NMe₂ with the face's O–H", "lengths_at_its_top_Å": {"O–H, parting": 1.19, "H–N, forming": 1.33, "Hf–O, forming": 3.29}, "reaction_energy_with_the_by_product_in_the_gas_eV": {"r²SCAN+rVV10": -2.6, "rev-vdW-DF2": -2.26, "optB88-vdW": -2.66, "HSE06-D3(BJ)": -2.59, "ωB97M-V": -2.87, "spread": "0.61 eV (23%)"}, "vibrations": "calculated and estimated", "log10_prefactor_per_second_at_250_C": 8.6, "notes_on_the_results": {"doubts": ["Other bonds changed too, or an inhibitor was pushed up, and the energies include that."]}}, "other_reactions": [{"equation": "Hf(NMe₂)₄ → its products* (H–N formed)", "doubts": ["Some of these results are doubtful; see the notes after them."], "r²SCAN+rVV10": {"reaction_energy_eV": -1.77}, "notes_on_the_results": {"doubts": ["No barrier was found.", "At 250 °C its product mostly falls back.", "That nothing hinders its way from the gas is the learned potential's finding alone.", "Other bonds changed too, or an inhibitor was pushed up, and the energies include that."]}}]}}, "comparison": {"about": "These are calculated steps on ideal slabs, and no forecast of whether or where a film grows, even where the methods agree. A rule that we built on such steps called 22 of 50 published cases of selective deposition rightly (44%), where always saying “no selectivity” gets 25. What follows comes from the same states as the rates above. The precursor's uptake is how often an empty site gains it for at least a second. Where the bound molecule stays that long, every collision is assumed to count, less any that a calculated saddle before that state turns back. Otherwise it's the collisions times the chance of its likeliest reaction that leaves its central atom there. It has a range where a product can fall back or carry that atom off, or where the whole molecule, if it ignored its neighbours, would fill most sites but leaves within a second, as the further step that uses that state up takes a second or no time. Where r²SCAN+rVV10 has a by-product leave within that second, its calculated exit is the further step, and gives no range. By our own criterion the inhibitor stays where a lone molecule takes the layer's form within 100 s at 100 Pa, and then can't return to the gas within a second. A form that loses an H to a metal, or an acidic one to a bare metallic nitride's N or a metal's adsorbed O (whose hop to the metal is assumed), stays instead unless it's over 0.2 eV uphill in free energy, with that H adsorbed or gone as H₂ at 0.1 Pa, and always where we lack the H's energy. The layer is then taken to be complete, unless heat removes one of its molecules, or takes one over the top of a scission on a metal (other than a β hydrogen's), within a second, which may only thin it, and the precursor then has no rate. Nor has it where a form that wouldn't last crosses such a top, or loses one of two fragments other than H, sooner than it returns to the gas. Otherwise, where no form stays the surface is taken to be clean, though a few molecules may still break there, and where only another form does, whose layer wasn't calculated, the precursor has no rate. A layer is full by our own cut-off on what a further molecule gains, and a missing molecule's site is as it was before the inhibitor came. Further bonds, cross-links and reactions of a molecule's leftover ligands are left out, and only a few sorts of loss were searched. A form that has given off a by-product is assumed not to return, though on a hydroxylated oxide it might, by taking a neighbouring OH's proton.", "the_inhibitor's_fate": {"H-terminated Si": {"note": "These leave out its decomposition, which has no calculated rate.", "r²SCAN+rVV10": ["reacts too slowly to stay", "reacts too slowly to stay", "reacts too slowly to stay"], "rev-vdW-DF2": ["reacts too slowly to stay", "reacts too slowly to stay", "reacts too slowly to stay"], "optB88-vdW": ["stays", "stays", "stays"], "HSE06-D3(BJ)": ["reacts too slowly to stay", "reacts too slowly to stay", "reacts too slowly to stay"], "ωB97M-V": ["reacts too slowly to stay", "reacts too slowly to stay", "reacts too slowly to stay"]}, "HfO₂": {"r²SCAN+rVV10": ["stays", "stays", "stays"], "rev-vdW-DF2": ["stays", "stays", "stays"], "optB88-vdW": ["stays", "stays", "stays"], "HSE06-D3(BJ)": ["stays", "stays", "stays"], "ωB97M-V": ["stays", "stays", "stays"]}}, "at_250_C": {"the inhibitor": "By r²SCAN+rVV10, on H-terminated Si the inhibitor reacts too slowly to stay, and on HfO₂ it stays. On H-terminated Si the inhibitor would react in about 10^2.8 s, so a longer dose or a slightly lower barrier would leave some of it. On HfO₂ one more molecule would still lower the free energy, by up to 0.8 eV, so a real layer may be denser, and may block better. By optB88-vdW, on H-terminated Si it stays. The film's own surface is like HfO₂, so in this model further doses of the inhibitor would fare on the film as they do there."}}}